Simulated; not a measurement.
{"formula": "BaTe4O9", "space_group": "C2/c", "property": "infrared spectrum", "method": {"name": "r²SCAN, from the harmonic vibrations at Γ and the Born charges", "program": "dft", "known_error": "In our tests of r²SCAN on 200 measured infrared and Raman lines of 41 crystals, half of the frequencies were within 1.6% and nine in ten within 7%, soft ones worst, but no intensity was compared with a measurement."}, "notes": ["By symmetry, the optical modes are 42Ag + 42Bg, seen in Raman spectra alone; and 41Au + 40Bu, seen in infrared spectra alone.", "Only a few kinds of bond are examined in naming a mode's motion, so it may also stretch others.", "The lines are at their harmonic, transverse frequencies. Stability away from Γ wasn't calculated. Intensities are areas, averaged over directions and for a mole of the formula as it's written. A relative one has the largest as 100, and is null where symmetry forbids the line. Brackets give the direction of the field that is absorbed. Only the main shares of the kinetic energy are given.", "The values leave out spin–orbit coupling.", "The remaining notes are on the crystal's structure and ground state.", "The gap in r²SCAN is typically 20 to 30% too narrow, by our tests."], "values": {"infrared_active_lines": 81, "strongest_line_cm-1": 248, "its_intensity_km_per_mol": 2054, "total_intensity_km_per_mol": 12277, "highest_polar_longitudinal_frequency_cm-1": 793, "lines": [{"frequency_cm-1": 21, "symmetry": "Au (∥ b)", "relative_intensity": 0, "raman_active": false, "kinetic_energy": "Te 73%, O 19%"}, {"frequency_cm-1": 26, "symmetry": "Ag", "relative_intensity": null, "raman_active": true, "kinetic_energy": "Te 53%, Ba 31%, O 16%"}, {"frequency_cm-1": 31, "symmetry": "Bg", "relative_intensity": null, "raman_active": true, "kinetic_energy": "Te 52%, Ba 31%, O 18%"}, {"frequency_cm-1": 37, "symmetry": "Bu (⊥ b)", "relative_intensity": 0, "raman_active": false, "kinetic_energy": "Te 77%, O 20%"}, {"frequency_cm-1": 40, "symmetry": "Au (∥ b)", "relative_intensity": 0, "raman_active": false, "kinetic_energy": "Te 66%, O 18%, Ba 16%"}, {"frequency_cm-1": 47, "symmetry": "Bu (⊥ b)", "relative_intensity": 0, "raman_active": false, "kinetic_energy": "Te 66%, O 19%"}, {"frequency_cm-1": 48, "symmetry": "Au (∥ b)", "relative_intensity": 0, "raman_active": false, "kinetic_energy": "Te 68%, O 21%"}, {"frequency_cm-1": 51, "symmetry": "Bg", "relative_intensity": null, "raman_active": true, "kinetic_energy": "Te 75%, O 20%"}, {"frequency_cm-1": 52, "symmetry": "Ag", "relative_intensity": null, "raman_active": true, "kinetic_energy": "Te 83%"}, {"frequency_cm-1": 52, "symmetry": "Bu (⊥ b)", "relative_intensity": 0, "raman_active": false, "kinetic_energy": "Te 62%, O 22%, Ba 17%"}, {"frequency_cm-1": 58, "symmetry": "Ag", "relative_intensity": null, "raman_active": true, "kinetic_energy": "Te 55%, Ba 33%"}, {"frequency_cm-1": 61, "symmetry": "Bg", "relative_intensity": null, "raman_active": true, "kinetic_energy": "Ba 44%, Te 38%, O 18%"}, {"frequency_cm-1": 62, "symmetry": "Au (∥ b)", "relative_intensity": 0, "raman_active": false, "kinetic_energy": "Te 53%, O 25%, Ba 21%"}, {"frequency_cm-1": 64, "symmetry": "Bu (⊥ b)", "relative_intensity": 2, "raman_active": false, "kinetic_energy": "Te 43%, Ba 37%, O 20%"}, {"frequency_cm-1": 65, "symmetry": "Bg", "relative_intensity": null, "raman_active": true, "kinetic_energy": "Te 52%, Ba 35%"}, {"frequency_cm-1": 69, "symmetry": "Bg", "relative_intensity": null, "raman_active": true, "kinetic_energy": "Te 71%, O 17%"}, {"frequency_cm-1": 70, "symmetry": "Bu (⊥ b)", "relative_intensity": 3, "raman_active": false, "kinetic_energy": "Ba 49%, Te 32%, O 19%"}, {"frequency_cm-1": 71, "symmetry": "Ag", "relative_intensity": null, "raman_active": true, "kinetic_energy": "Te 68%, O 27%"}, {"frequency_cm-1": 72, "symmetry": "Bg", "relative_intensity": null, "raman_active": true, "kinetic_energy": "Te 58%, O 24%, Ba 18%"}, {"frequency_cm-1": 73, "symmetry": "Ag", "relative_intensity": null, "raman_active": true, "kinetic_energy": "Te 62%, O 28%"}, {"frequency_cm-1": 75, "symmetry": "Au (∥ b)", "relative_intensity": 0, "raman_active": false, "kinetic_energy": "Te 61%, Ba 22%, O 17%"}, {"frequency_cm-1": 80, "symmetry": "Bg", "relative_intensity": null, "raman_active": true, "kinetic_energy": "Ba 62%, Te 24%"}, {"frequency_cm-1": 81, "symmetry": "Ag", "relative_intensity": null, "raman_active": true, "kinetic_energy": "Ba 58%, Te 33%"}, {"frequency_cm-1": 81, "symmetry": "Au (∥ b)", "relative_intensity": 0, "raman_active": false, "kinetic_energy": "Ba 55%, Te 29%, O 16%"}, {"frequency_cm-1": 88, "symmetry": "Ag", "relative_intensity": null, "raman_active": true, "kinetic_energy": "Te 45%, Ba 44%"}, {"frequency_cm-1": 90, "symmetry": "Au (∥ b)", "relative_intensity": 0, "raman_active": false, "kinetic_energy": "Te 46%, Ba 37%, O 17%"}, {"frequency_cm-1": 92, "symmetry": "Au (∥ b)", "relative_intensity": 0, "raman_active": false, "kinetic_energy": "Te 71%, O 27%"}, {"frequency_cm-1": 93, "symmetry": "Bu (⊥ b)", "relative_intensity": 1, "raman_active": false, "kinetic_energy": "Ba 56%, Te 25%, O 20%"}, {"frequency_cm-1": 98, "symmetry": "Ag", "relative_intensity": null, "raman_active": true, "kinetic_energy": "Ba 58%, Te 25%, O 17%"}, {"frequency_cm-1": 100, "symmetry": "Bu (⊥ b)", "relative_intensity": 6, "raman_active": false, "kinetic_energy": "Te 52%, O 25%, Ba 23%"}, {"frequency_cm-1": 105, "symmetry": "Bu (⊥ b)", "relative_intensity": 4, "raman_active": false, "kinetic_energy": "Te 46%, O 29%, Ba 25%"}, {"frequency_cm-1": 106, "symmetry": "Au (∥ b)", "relative_intensity": 1, "raman_active": false, "kinetic_energy": "Ba 55%, Te 29%, O 16%"}, {"frequency_cm-1": 108, "symmetry": "Bg", "relative_intensity": null, "raman_active": true, "kinetic_energy": "O 36%, Te 34%, Ba 29%"}, {"frequency_cm-1": 111, "symmetry": "Bu (⊥ b)", "relative_intensity": 13, "raman_active": false, "kinetic_energy": "Te 64%, O 34%"}, {"frequency_cm-1": 113, "symmetry": "Au (∥ b)", "relative_intensity": 1, "raman_active": false, "kinetic_energy": "Te 54%, O 29%, Ba 17%"}, {"frequency_cm-1": 113, "symmetry": "Bg", "relative_intensity": null, "raman_active": true, "kinetic_energy": "Te 68%, O 26%"}, {"frequency_cm-1": 121, "symmetry": "Ag", "relative_intensity": null, "raman_active": true, "kinetic_energy": "Te 53%, O 25%, Ba 22%"}, {"frequency_cm-1": 122, "symmetry": "Bu (⊥ b)", "relative_intensity": 1, "raman_active": false, "kinetic_energy": "Te 69%, O 23%"}, {"frequency_cm-1": 123, "symmetry": "Ag", "relative_intensity": null, "raman_active": true, "kinetic_energy": "Te 72%, O 22%"}, {"frequency_cm-1": 126, "symmetry": "Bg", "relative_intensity": null, "raman_active": true, "kinetic_energy": "Te 64%, Ba 18%, O 18%"}, {"frequency_cm-1": 127, "symmetry": "Au (∥ b)", "relative_intensity": 2, "raman_active": false, "kinetic_energy": "O 49%, Te 47%"}, {"frequency_cm-1": 133, "symmetry": "Bu (⊥ b)", "relative_intensity": 11, "raman_active": false, "kinetic_energy": "Te 57%, O 35%"}, {"frequency_cm-1": 135, "symmetry": "Au (∥ b)", "relative_intensity": 0, "raman_active": false, "kinetic_energy": "Te 49%, O 33%, Ba 18%"}, {"frequency_cm-1": 135, "symmetry": "Ag", "relative_intensity": null, "raman_active": true, "kinetic_energy": "O 60%, Te 39%"}, {"frequency_cm-1": 138, "symmetry": "Bg", "relative_intensity": null, "raman_active": true, "kinetic_energy": "Te 70%, O 20%"}, {"frequency_cm-1": 139, "symmetry": "Bg", "relative_intensity": null, "raman_active": true, "kinetic_energy": "Te 48%, O 47%"}, {"frequency_cm-1": 141, "symmetry": "Ag", "relative_intensity": null, "raman_active": true, "kinetic_energy": "Te 76%, O 17%"}, {"frequency_cm-1": 144, "symmetry": "Au (∥ b)", "relative_intensity": 0, "raman_active": false, "kinetic_energy": "Te 71%, O 28%"}, {"frequency_cm-1": 144, "symmetry": "Bg", "relative_intensity": null, "raman_active": true, "kinetic_energy": "O 50%, Te 45%"}, {"frequency_cm-1": 144, "symmetry": "Bu (⊥ b)", "relative_intensity": 0, "raman_active": false, "kinetic_energy": "Te 53%, O 44%"}, {"frequency_cm-1": 147, "symmetry": "Ag", "relative_intensity": null, "raman_active": true, "kinetic_energy": "O 53%, Te 37%"}, {"frequency_cm-1": 149, "symmetry": "Bu (⊥ b)", "relative_intensity": 5, "raman_active": false, "kinetic_energy": "Te 67%, O 31%"}, {"frequency_cm-1": 157, "symmetry": "Au (∥ b)", "relative_intensity": 0, "raman_active": false, "kinetic_energy": "O 74%, Te 23%"}, {"frequency_cm-1": 157, "symmetry": "Bu (⊥ b)", "relative_intensity": 3, "raman_active": false, "kinetic_energy": "O 74%, Te 25%"}, {"frequency_cm-1": 162, "symmetry": "Ag", "relative_intensity": null, "raman_active": true, "kinetic_energy": "Te 66%, O 33%"}, {"frequency_cm-1": 163, "symmetry": "Au (∥ b)", "relative_intensity": 0, "raman_active": false, "kinetic_energy": "Te 57%, O 43%"}, {"frequency_cm-1": 164, "symmetry": "Bg", "relative_intensity": null, "raman_active": true, "kinetic_energy": "Te 66%, O 31%"}, {"frequency_cm-1": 165, "symmetry": "Au (∥ b)", "relative_intensity": 1, "raman_active": false, "kinetic_energy": "O 61%, Te 37%"}, {"frequency_cm-1": 170, "symmetry": "Bg", "relative_intensity": null, "raman_active": true, "kinetic_energy": "Te 69%, O 28%"}, {"frequency_cm-1": 170, "symmetry": "Bu (⊥ b)", "relative_intensity": 0, "raman_active": false, "kinetic_energy": "O 69%, Te 27%"}, {"frequency_cm-1": 170, "symmetry": "Ag", "relative_intensity": null, "raman_active": true, "kinetic_energy": "Te 63%, O 34%"}, {"frequency_cm-1": 177, "symmetry": "Bg", "relative_intensity": null, "raman_active": true, "kinetic_energy": "O 81%, Te 18%"}, {"frequency_cm-1": 178, "symmetry": "Bu (⊥ b)", "relative_intensity": 4, "raman_active": false, "kinetic_energy": "O 54%, Te 40%"}, {"frequency_cm-1": 180, "symmetry": "Au (∥ b)", "relative_intensity": 0, "raman_active": false, "kinetic_energy": "O 76%, Te 22%"}, {"frequency_cm-1": 181, "symmetry": "Ag", "relative_intensity": null, "raman_active": true, "kinetic_energy": "O 80%, Te 19%"}, {"frequency_cm-1": 183, "symmetry": "Bg", "relative_intensity": null, "raman_active": true, "kinetic_energy": "O 67%, Te 29%"}, {"frequency_cm-1": 187, "symmetry": "Ag", "relative_intensity": null, "raman_active": true, "kinetic_energy": "O 71%, Te 29%"}, {"frequency_cm-1": 191, "symmetry": "Ag", "relative_intensity": null, "raman_active": true, "kinetic_energy": "O 56%, Te 42%"}, {"frequency_cm-1": 193, "symmetry": "Bg", "relative_intensity": null, "raman_active": true, "kinetic_energy": "O 58%, Te 38%"}, {"frequency_cm-1": 193, "symmetry": "Bu (⊥ b)", "relative_intensity": 2, "raman_active": false, "kinetic_energy": "O 59%, Te 38%"}, {"frequency_cm-1": 198, "symmetry": "Au (∥ b)", "relative_intensity": 0, "raman_active": false, "kinetic_energy": "Te 55%, O 43%"}, {"frequency_cm-1": 217, "symmetry": "Ag", "relative_intensity": null, "raman_active": true, "kinetic_energy": "O 74%, Te 25%"}, {"frequency_cm-1": 219, "symmetry": "Au (∥ b)", "relative_intensity": 0, "raman_active": false, "kinetic_energy": "O 79%, Te 19%"}, {"frequency_cm-1": 219, "symmetry": "Bu (⊥ b)", "relative_intensity": 8, "raman_active": false, "kinetic_energy": "O 83%"}, {"frequency_cm-1": 222, "symmetry": "Bg", "relative_intensity": null, "raman_active": true, "kinetic_energy": "O 84%, Te 15%"}, {"frequency_cm-1": 223, "symmetry": "Bg", "relative_intensity": null, "raman_active": true, "kinetic_energy": "Te 55%, O 45%"}, {"frequency_cm-1": 225, "symmetry": "Ag", "relative_intensity": null, "raman_active": true, "kinetic_energy": "O 52%, Te 48%"}, {"frequency_cm-1": 248, "symmetry": "Au (∥ b)", "relative_intensity": 2, "raman_active": false, "kinetic_energy": "O 90%"}, {"frequency_cm-1": 248, "symmetry": "Bu (⊥ b)", "relative_intensity": 100, "raman_active": false, "kinetic_energy": "O 80%, Te 19%"}, {"frequency_cm-1": 264, "symmetry": "Au (∥ b)", "relative_intensity": 8, "raman_active": false, "kinetic_energy": "O 88%"}, {"frequency_cm-1": 269, "symmetry": "Bu (⊥ b)", "relative_intensity": 13, "raman_active": false, "kinetic_energy": "O 89%"}, {"frequency_cm-1": 270, "symmetry": "Ag", "relative_intensity": null, "raman_active": true, "kinetic_energy": "O 85%, Te 15%"}, {"frequency_cm-1": 273, "symmetry": "Bu (⊥ b)", "relative_intensity": 32, "raman_active": false, "kinetic_energy": "O 87%"}, {"frequency_cm-1": 274, "symmetry": "Bg", "relative_intensity": null, "raman_active": true, "kinetic_energy": "O 85%"}, {"frequency_cm-1": 274, "symmetry": "Au (∥ b)", "relative_intensity": 0, "raman_active": false, "kinetic_energy": "O 91%"}, {"frequency_cm-1": 278, "symmetry": "Bg", "relative_intensity": null, "raman_active": true, "kinetic_energy": "O 88%"}, {"frequency_cm-1": 279, "symmetry": "Ag", "relative_intensity": null, "raman_active": true, "kinetic_energy": "O 86%"}, {"frequency_cm-1": 292, "symmetry": "Ag", "relative_intensity": null, "raman_active": true, "kinetic_energy": "O 88%"}, {"frequency_cm-1": 296, "symmetry": "Bg", "relative_intensity": null, "raman_active": true, "kinetic_energy": "O 83%, Te 17%"}, {"frequency_cm-1": 302, "symmetry": "Bu (⊥ b)", "relative_intensity": 10, "raman_active": false, "kinetic_energy": "O 94%"}, {"frequency_cm-1": 303, "symmetry": "Au (∥ b)", "relative_intensity": 6, "raman_active": false, "kinetic_energy": "O 83%, Te 17%"}, {"frequency_cm-1": 305, "symmetry": "Ag", "relative_intensity": null, "raman_active": true, "kinetic_energy": "O 91%"}, {"frequency_cm-1": 307, "symmetry": "Bg", "relative_intensity": null, "raman_active": true, "kinetic_energy": "O 91%"}, {"frequency_cm-1": 316, "symmetry": "Bu (⊥ b)", "relative_intensity": 10, "raman_active": false, "kinetic_energy": "O 87%"}, {"frequency_cm-1": 323, "symmetry": "Ag", "relative_intensity": null, "raman_active": true, "kinetic_energy": "O 80%, Te 19%"}, {"frequency_cm-1": 326, "symmetry": "Bg", "relative_intensity": null, "raman_active": true, "kinetic_energy": "O 84%, Te 15%"}, {"frequency_cm-1": 326, "symmetry": "Au (∥ b)", "relative_intensity": 6, "raman_active": false, "kinetic_energy": "O 91%"}, {"frequency_cm-1": 327, "symmetry": "Ag", "relative_intensity": null, "raman_active": true, "kinetic_energy": "O 89%"}, {"frequency_cm-1": 327, "symmetry": "Bu (⊥ b)", "relative_intensity": 0, "raman_active": false, "kinetic_energy": "O 92%"}, {"frequency_cm-1": 329, "symmetry": "Bg", "relative_intensity": null, "raman_active": true, "kinetic_energy": "O 89%"}, {"frequency_cm-1": 331, "symmetry": "Au (∥ b)", "relative_intensity": 4, "raman_active": false, "kinetic_energy": "O 91%"}, {"frequency_cm-1": 337, "symmetry": "Bu (⊥ b)", "relative_intensity": 19, "raman_active": false, "kinetic_energy": "O 89%"}, {"frequency_cm-1": 352, "symmetry": "Bu (⊥ b)", "relative_intensity": 0, "raman_active": false, "kinetic_energy": "O 92%"}, {"frequency_cm-1": 356, "symmetry": "Au (∥ b)", "relative_intensity": 0, "raman_active": false, "kinetic_energy": "O 91%"}, {"frequency_cm-1": 357, "symmetry": "Bg", "relative_intensity": null, "raman_active": true, "kinetic_energy": "O 88%"}, {"frequency_cm-1": 358, "symmetry": "Ag", "relative_intensity": null, "raman_active": true, "kinetic_energy": "O 83%, Te 17%"}, {"frequency_cm-1": 360, "symmetry": "Bu (⊥ b)", "relative_intensity": 8, "raman_active": false, "kinetic_energy": "O 90%"}, {"frequency_cm-1": 362, "symmetry": "Au (∥ b)", "relative_intensity": 4, "raman_active": false, "kinetic_energy": "O 90%"}, {"frequency_cm-1": 367, "symmetry": "Ag", "relative_intensity": null, "raman_active": true, "kinetic_energy": "O 92%"}, {"frequency_cm-1": 369, "symmetry": "Au (∥ b)", "relative_intensity": 0, "raman_active": false, "kinetic_energy": "O 94%"}, {"frequency_cm-1": 376, "symmetry": "Bg", "relative_intensity": null, "raman_active": true, "kinetic_energy": "O 91%"}, {"frequency_cm-1": 377, "symmetry": "Ag", "relative_intensity": null, "raman_active": true, "kinetic_energy": "O 94%"}, {"frequency_cm-1": 391, "symmetry": "Bg", "relative_intensity": null, "raman_active": true, "kinetic_energy": "O 92%"}, {"frequency_cm-1": 395, "symmetry": "Ag", "relative_intensity": null, "raman_active": true, "kinetic_energy": "O 92%"}, {"frequency_cm-1": 396, "symmetry": "Au (∥ b)", "relative_intensity": 10, "raman_active": false, "kinetic_energy": "O 94%"}, {"frequency_cm-1": 397, "symmetry": "Bu (⊥ b)", "relative_intensity": 0, "raman_active": false, "kinetic_energy": "O 90%"}, {"frequency_cm-1": 401, "symmetry": "Bg", "relative_intensity": null, "raman_active": true, "kinetic_energy": "O 93%"}, {"frequency_cm-1": 409, "symmetry": "Bu (⊥ b)", "relative_intensity": 4, "raman_active": false, "kinetic_energy": "O 89%"}, {"frequency_cm-1": 416, "symmetry": "Au (∥ b)", "relative_intensity": 6, "raman_active": false, "kinetic_energy": "O 86%"}, {"frequency_cm-1": 421, "symmetry": "Bg", "relative_intensity": null, "raman_active": true, "kinetic_energy": "O 92%"}, {"frequency_cm-1": 423, "symmetry": "Ag", "relative_intensity": null, "raman_active": true, "kinetic_energy": "O 94%"}, {"frequency_cm-1": 437, "symmetry": "Au (∥ b)", "relative_intensity": 3, "raman_active": false, "kinetic_energy": "O 93%", "motion": "stretches Te–O"}, {"frequency_cm-1": 442, "symmetry": "Ag", "relative_intensity": null, "raman_active": true, "kinetic_energy": "O 92%", "motion": "stretches Te–O"}, {"frequency_cm-1": 448, "symmetry": "Bu (⊥ b)", "relative_intensity": 27, "raman_active": false, "kinetic_energy": "O 91%", "motion": "stretches Te–O"}, {"frequency_cm-1": 475, "symmetry": "Bu (⊥ b)", "relative_intensity": 15, "raman_active": false, "kinetic_energy": "O 91%", "motion": "stretches Te–O"}, {"frequency_cm-1": 477, "symmetry": "Au (∥ b)", "relative_intensity": 0, "raman_active": false, "kinetic_energy": "O 90%", "motion": "stretches Te–O"}, {"frequency_cm-1": 490, "symmetry": "Bg", "relative_intensity": null, "raman_active": true, "kinetic_energy": "O 91%", "motion": "stretches Te–O"}, {"frequency_cm-1": 496, "symmetry": "Ag", "relative_intensity": null, "raman_active": true, "kinetic_energy": "O 92%"}, {"frequency_cm-1": 500, "symmetry": "Bg", "relative_intensity": null, "raman_active": true, "kinetic_energy": "O 90%"}, {"frequency_cm-1": 568, "symmetry": "Bu (⊥ b)", "relative_intensity": 55, "raman_active": false, "kinetic_energy": "O 92%", "motion": "stretches Te–O"}, {"frequency_cm-1": 574, "symmetry": "Au (∥ b)", "relative_intensity": 35, "raman_active": false, "kinetic_energy": "O 92%", "motion": "stretches Te–O"}, {"frequency_cm-1": 584, "symmetry": "Ag", "relative_intensity": null, "raman_active": true, "kinetic_energy": "O 93%", "motion": "stretches Te–O"}, {"frequency_cm-1": 590, "symmetry": "Bg", "relative_intensity": null, "raman_active": true, "kinetic_energy": "O 93%", "motion": "stretches Te–O"}, {"frequency_cm-1": 596, "symmetry": "Bu (⊥ b)", "relative_intensity": 16, "raman_active": false, "kinetic_energy": "O 94%", "motion": "stretches Te–O"}, {"frequency_cm-1": 598, "symmetry": "Au (∥ b)", "relative_intensity": 21, "raman_active": false, "kinetic_energy": "O 93%", "motion": "stretches Te–O"}, {"frequency_cm-1": 601, "symmetry": "Bu (⊥ b)", "relative_intensity": 29, "raman_active": false, "kinetic_energy": "O 91%", "motion": "stretches Te–O"}, {"frequency_cm-1": 607, "symmetry": "Ag", "relative_intensity": null, "raman_active": true, "kinetic_energy": "O 94%", "motion": "stretches Te–O"}, {"frequency_cm-1": 623, "symmetry": "Bg", "relative_intensity": null, "raman_active": true, "kinetic_energy": "O 95%", "motion": "stretches Te–O"}, {"frequency_cm-1": 624, "symmetry": "Au (∥ b)", "relative_intensity": 0, "raman_active": false, "kinetic_energy": "O 89%", "motion": "stretches Te–O"}, {"frequency_cm-1": 629, "symmetry": "Ag", "relative_intensity": null, "raman_active": true, "kinetic_energy": "O 93%", "motion": "stretches Te–O"}, {"frequency_cm-1": 630, "symmetry": "Bg", "relative_intensity": null, "raman_active": true, "kinetic_energy": "O 92%", "motion": "stretches Te–O"}, {"frequency_cm-1": 657, "symmetry": "Ag", "relative_intensity": null, "raman_active": true, "kinetic_energy": "O 92%", "motion": "stretches Te–O"}, {"frequency_cm-1": 662, "symmetry": "Bu (⊥ b)", "relative_intensity": 15, "raman_active": false, "kinetic_energy": "O 91%", "motion": "stretches Te–O"}, {"frequency_cm-1": 666, "symmetry": "Bg", "relative_intensity": null, "raman_active": true, "kinetic_energy": "O 93%", "motion": "stretches Te–O"}, {"frequency_cm-1": 678, "symmetry": "Au (∥ b)", "relative_intensity": 1, "raman_active": false, "kinetic_energy": "O 91%", "motion": "stretches Te–O"}, {"frequency_cm-1": 678, "symmetry": "Ag", "relative_intensity": null, "raman_active": true, "kinetic_energy": "O 92%", "motion": "stretches Te–O"}, {"frequency_cm-1": 688, "symmetry": "Au (∥ b)", "relative_intensity": 15, "raman_active": false, "kinetic_energy": "O 92%", "motion": "stretches Te–O"}, {"frequency_cm-1": 691, "symmetry": "Bu (⊥ b)", "relative_intensity": 2, "raman_active": false, "kinetic_energy": "O 92%", "motion": "stretches Te–O"}, {"frequency_cm-1": 695, "symmetry": "Bg", "relative_intensity": null, "raman_active": true, "kinetic_energy": "O 93%", "motion": "stretches Te–O"}, {"frequency_cm-1": 702, "symmetry": "Ag", "relative_intensity": null, "raman_active": true, "kinetic_energy": "O 93%", "motion": "stretches Te–O"}, {"frequency_cm-1": 705, "symmetry": "Bu (⊥ b)", "relative_intensity": 5, "raman_active": false, "kinetic_energy": "O 91%", "motion": "stretches Te–O"}, {"frequency_cm-1": 707, "symmetry": "Bg", "relative_intensity": null, "raman_active": true, "kinetic_energy": "O 92%", "motion": "stretches Te–O"}, {"frequency_cm-1": 715, "symmetry": "Au (∥ b)", "relative_intensity": 6, "raman_active": false, "kinetic_energy": "O 91%", "motion": "stretches Te–O"}, {"frequency_cm-1": 755, "symmetry": "Bu (⊥ b)", "relative_intensity": 3, "raman_active": false, "kinetic_energy": "O 90%", "motion": "stretches Te–O"}, {"frequency_cm-1": 756, "symmetry": "Bg", "relative_intensity": null, "raman_active": true, "kinetic_energy": "O 91%", "motion": "stretches Te–O"}, {"frequency_cm-1": 758, "symmetry": "Bu (⊥ b)", "relative_intensity": 21, "raman_active": false, "kinetic_energy": "O 90%", "motion": "stretches Te–O"}, {"frequency_cm-1": 759, "symmetry": "Au (∥ b)", "relative_intensity": 8, "raman_active": false, "kinetic_energy": "O 90%", "motion": "stretches Te–O"}, {"frequency_cm-1": 765, "symmetry": "Au (∥ b)", "relative_intensity": 0, "raman_active": false, "kinetic_energy": "O 92%", "motion": "stretches Te–O"}, {"frequency_cm-1": 765, "symmetry": "Ag", "relative_intensity": null, "raman_active": true, "kinetic_energy": "O 92%", "motion": "stretches Te–O"}, {"frequency_cm-1": 770, "symmetry": "Bg", "relative_intensity": null, "raman_active": true, "kinetic_energy": "O 90%", "motion": "stretches Te–O"}, {"frequency_cm-1": 771, "symmetry": "Ag", "relative_intensity": null, "raman_active": true, "kinetic_energy": "O 90%", "motion": "stretches Te–O"}, {"frequency_cm-1": 775, "symmetry": "Bu (⊥ b)", "relative_intensity": 3, "raman_active": false, "kinetic_energy": "O 91%", "motion": "stretches Te–O"}, {"frequency_cm-1": 778, "symmetry": "Bg", "relative_intensity": null, "raman_active": true, "kinetic_energy": "O 91%", "motion": "stretches Te–O"}, {"frequency_cm-1": 790, "symmetry": "Au (∥ b)", "relative_intensity": 1, "raman_active": false, "kinetic_energy": "O 90%", "motion": "stretches Te–O"}, {"frequency_cm-1": 792, "symmetry": "Ag", "relative_intensity": null, "raman_active": true, "kinetic_energy": "O 90%", "motion": "stretches Te–O"}]}, "structure": {"cell": {"a": 19.693, "b": 4.55, "c": 23.294, "beta": 113.13}, "sites": [["Ba", "8f", 0.2089, 0.2174, 0.1596], ["Te", "8f", 0.0398, 0.323, 0.6528], ["Te", "8f", 0.0831, 0.348, 0.5086], ["Te", "8f", 0.1129, 0.1727, 0.2813], ["Te", "8f", 0.197, 0.0159, 0.4498], ["O", "8f", 0.0064, 0.4975, 0.0566], ["O", "8f", 0.0602, 0.2833, 0.1822], ["O", "8f", 0.0906, 0.2145, 0.746], ["O", "8f", 0.1128, 0.2611, 0.4349], ["O", "8f", 0.1261, 0.2633, 0.6412], ["O", "8f", 0.1361, 0.311, 0.0321], ["O", "8f", 0.1672, 0.0651, 0.8607], ["O", "8f", 0.203, 0.2355, 0.2763], ["O", "8f", 0.2383, 0.1782, 0.551]], "relaxed_in": "r²SCAN", "starting_structure": "a measured one from the Crystallography Open Database"}, "ground_state": {"method": "r²SCAN", "program": "dft", "energy_above_hull_meV_per_atom": 0, "magnetic_order": "none"}, "notes_on_the_results": {"notes": ["The Born charges, as means over directions and each element's atoms, are 2.80 for Ba, 4.14 for Te and −2.15 for O. A line's dipole needn't follow from the mean Born charges, since their principal values run from 2.29 to 6.40 for Te and from −5.33 to −0.73 for O."]}, "run_times": {"this_property": ["r²SCAN DFPT Γ-point phonons, permittivity and Born charges with their ground state (56 atoms, 12 k-points, further k-points of its own for the field's response): 5.2 min on 16 vCPUs (AMD EPYC)."]}}